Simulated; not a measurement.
{"formula": "NaNiIrF6", "space_group": "P-31c", "property": "band gap", "method": {"name": "HSE06, without phonons or spin–orbit coupling, but for the values that name the coupling", "program": "dft", "known_error": "In our tests on 44 magnetic insulators of 3d metals, HSE06 missed the measured gap, mostly an edge of absorption, by 0.7 eV on average, and was usually too wide."}, "notes": ["HSE06's band edges were sought on its k-mesh, at points where the ground state's bands lie at or near their edges, and where its own levels pointed to a narrower gap. So a place that symmetry doesn't fix is usually taken from those bands, and is only rough.", "Excitations within a partly filled d shell can absorb light far below this gap.", "That is with the moments along c, and is only an estimate, since a magnet's band edges may be other states in the two methods.", "Coordinates of k are in the reciprocal axes of the conventional cell.", "The remaining notes are on the crystal's structure and ground state.", "r²SCAN+U can choose the wrong magnetic order, or give one to a crystal that really has none."], "caution": "The crystal's structure or ground state is in some doubt; see the notes after the results.", "values": {"band_gap_eV": 4.46, "gap_type": "direct", "valence_top_at": "near k = (0.64, −0.32, 0.31)", "conduction_bottom_at": "near k = (0.64, −0.32, 0.31)", "least_direct_gap_eV": 4.46, "band_gap_with_spin_orbit_eV": 4.12, "sizes_of_the_largest_moments_within_atomic_spheres_μB": {"Ni": 1.76}}, "structure": {"cell": {"a": 5.309, "c": 9.518}, "sites": [["Na", "2b", 0, 0, 0], ["Ni", "2c", "1/3", "2/3", 0.25], ["Ir", "2d", "2/3", "1/3", 0.25], ["F", "12i", -0.0001, 0.351, 0.6401]], "relaxed_in": "r²SCAN+U (U = 2.4 eV on Ni)", "starting_structure": "a calculated one from the Alexandria database"}, "ground_state": {"method": "r²SCAN+U", "program": "dft", "energy_above_hull_meV_per_atom": 40, "band_gap_eV": 2.85, "band_gap_with_spin_orbit_eV": 2.51, "magnetic_order": "ferromagnetic", "kind_of_order_is_decided_in_this_method": false}, "notes_on_the_results": {"notes": ["Both edges belong to the minority spin.", "The valence bands are as high at M, to within 0.01 eV.", "The gap with spin–orbit coupling is HSE06's, less the 0.34 eV that the coupling takes from the gap in r²SCAN+U on this structure.", "The remaining notes are on the crystal's structure and ground state.", "The magnetic order is undecided, since the lowest states are too close to rank with confidence.", "The gap depends on the order: in r²SCAN+U and on the same k-points, another state, with opposed spins and no net moment, has a gap that is 0.08 eV wider."]}, "run_times": {"this_property": ["HSE06 single point with band energies (18 atoms, 48 k-points, bands at 4 k-points, spin-polarised): 45 s on 16 vCPUs (AMD EPYC)."]}}